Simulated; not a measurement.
{"formula": "K2ZnP4O12", "space_group": "Cc", "property": "Pockels effect", "method": {"name": "r²SCAN perturbation theory for χ⁽²⁾, the Raman tensors, the Born charges and the vibrations at Γ, in a clamped cell at 0 K and at low optical frequency", "program": "The DFT code, with our own scripts for combining those by Veithen, Gonze and Ghosez's formula", "known_error": "In our tests on ten bulk crystals with gaps over 1.5 eV in r²SCAN, a main entry was typically 16% from the measured one and 0.6 to 1.3 times it, but three or four times off against films of AlN and GaN, and other entries were rougher."}, "notes": ["r is in Voigt's notation, with x along a, y along b and z normal to both. Symmetry gives the entries that aren't listed, and all change sign in the inverted crystal.", "Each largest value is over all polarisations of the light and directions of the field. The field's sense, which isn't given, is the one that makes r positive, and its parts' signs follow that.", "A field E changes the refractive index n by −n³rE/2.", "The electrons' and the ions' parts are given for the six largest entries only.", "r²SCAN can make the gap of an oxide of Zn far too narrow and the electrons' response too large, as in our tests it made ZnO's d₃₃ three times what Zu et al. (arXiv:2304.14532) measured.", "The remaining notes are on the crystal's structure and ground state.", "The gap in r²SCAN is typically 20 to 30% too narrow, by our tests."], "structure": {"cell": {"a": 11.106, "b": 12.519, "c": 7.651, "beta": 102.7}, "sites": [["K", "4a", 0, 0.1261, 0], ["K", "4a", 0.2001, 0.3655, 0.8337], ["Zn", "4a", 0.367, 0.1553, 0.1684], ["P", "4a", 0.0316, 0.1599, 0.494], ["P", "4a", 0.1867, 0.3114, 0.3394], ["P", "4a", 0.2587, 0.0736, 0.7567], ["P", "4a", 0.4795, 0.0765, 0.6011], ["O", "4a", 0.0019, 0.2368, 0.6282], ["O", "4a", 0.0834, 0.2216, 0.3407], ["O", "4a", 0.1016, 0.4115, 0.2581], ["O", "4a", 0.1482, 0.0897, 0.5868], ["O", "4a", 0.2382, 0.142, 0.9075], ["O", "4a", 0.2559, 0.3407, 0.5203], ["O", "4a", 0.2567, 0.2787, 0.2014], ["O", "4a", 0.27, 0.0444, 0.2788], ["O", "4a", 0.3737, 0.1234, 0.6909], ["O", "4a", 0.4379, 0.4161, 0.8983], ["O", "4a", 0.4673, 0.0411, 0.0743], ["O", "4a", 0.4893, 0.1489, 0.4497]], "relaxed_in": "r²SCAN", "starting_structure": "a calculated one from the Materials Project"}, "values": {"largest_r_pm_per_V": 1.16, "largest_n3r_pm_per_V": 4.45, "largest_n3r_over_the_permittivity_along_the_field_pm_per_V": 0.49, "of_the_largest_r": {"light_polarised": "at θ = 6° from z and φ = 0° from x", "field": "at θ = 7° from z and φ = 0° from x", "electrons_part_pm_per_V": 0.06, "ions_part_pm_per_V": 1.09, "clamped_permittivity_along_the_field": 9.6, "vibrations_that_give_most": [{"frequency_cm-1": 61, "part_pm_per_V": 0.58, "kinetic_energy": "44% on K, 38% on O and 16% on P"}, {"frequency_cm-1": 100, "part_pm_per_V": 0.45, "kinetic_energy": "46% on O, 25% on Zn and 19% on K"}]}, "of_the_largest_n3r_over_the_permittivity": {"light_polarised": "at θ = 20° from z and φ = 59° from x", "field": "at θ = 39° from z and φ = −115° from x", "refractive_index": 1.566, "r_pm_per_V": 0.97, "electrons_part_pm_per_V": 0.04, "ions_part_pm_per_V": 0.93, "clamped_permittivity_along_the_field": 7.59, "vibrations_that_give_most": [{"frequency_cm-1": 61, "part_pm_per_V": 0.39, "kinetic_energy": "44% on K, 38% on O and 16% on P"}, {"frequency_cm-1": 100, "part_pm_per_V": 0.23, "kinetic_energy": "46% on O, 25% on Zn and 19% on K"}]}, "r_pm_per_V": {"r33": -1.12, "r13": 0.71, "r42": 0.55, "r21": 0.31, "r51": 0.27, "r53": -0.25, "r31": -0.21, "r62": 0.17, "r11": 0.17, "r23": 0.15}, "electrons_parts_pm_per_V": {"r33": -0.03, "r13": 0.06, "r42": 0.03, "r21": 0.08, "r51": 0.06, "r53": -0.09}, "ions_parts_pm_per_V": {"r33": -1.08, "r13": 0.65, "r42": 0.52, "r21": 0.23, "r51": 0.21, "r53": -0.15}, "refractive_indices_for_light_polarised": {"along b": 1.557, "at θ = 72° from z and φ = 180° from x": 1.565, "at θ = 18° from z and φ = 0° from x": 1.567}}, "ground_state": {"method": "r²SCAN", "program": "dft", "energy_above_hull_meV_per_atom": 5, "magnetic_order": "none"}, "notes_on_the_results": {"notes": ["The electrons' response keeps r²SCAN's own gap, which is about 5.8 eV on its k-mesh, though a mesh can miss the band edges. The cell is clamped, as above its acoustic resonances, so the part that a piezoelectric strain adds is left out.", "An assumed error of 0.06 eV/Å² in the force constants could change the largest r by about 0.18 pm/V.", "The product n³r is largest for about the same light and field as r.", "An assumed error of 0.06 eV/Å² in the force constants could change the r in the largest n³r over the permittivity by about 0.15 pm/V."]}, "run_times": {"this_property": ["r²SCAN DFPT Raman tensors and χ⁽²⁾ with their ground state (38 atoms, 2×2×2 k-mesh, 3×3×3 k-mesh for the density and further k-points of its own for the field's response): 2.9 min on 16 vCPUs (Intel Xeon).", "r²SCAN DFPT Γ-point phonons, permittivity and Born charges with their ground state (38 atoms, 24 k-points, further k-points of its own for the field's response): 5.0 min on 16 vCPUs (Intel Xeon).", "Together these used 2.1 vCPU-hours."]}}